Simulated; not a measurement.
{"formula": "HgZnS2", "space_group": "Pmn2_1", "property": "infrared spectrum", "method": {"name": "r²SCAN, from the harmonic vibrations at Γ and the Born charges", "program": "dft", "known_error": "In our tests of r²SCAN on 200 measured infrared and Raman lines of 41 crystals, half of the frequencies were within 1.6% and nine in ten within 7%, soft ones worst, but no intensity was compared with a measurement."}, "notes": ["By symmetry, the optical modes are 4A2, seen in Raman spectra alone; and 7A1 + 3B1 + 7B2, seen in both Raman and infrared spectra.", "Only a few kinds of bond are examined in naming a mode's motion, so it may also stretch others.", "The lines are at their harmonic, transverse frequencies. Stability away from Γ wasn't calculated. Intensities are areas, averaged over directions and for a mole of the formula as it's written. A relative one has the largest as 100, and is null where symmetry forbids the line. Brackets give the direction of the field that is absorbed. Only the main shares of the kinetic energy are given.", "The values leave out spin–orbit coupling."], "caution": "Some of these results are doubtful; see the notes after them.", "structure": {"cell": {"a": 3.957, "b": 7.012, "c": 6.495}, "sites": [["Hg", "2a", 0, 0.1002, 0], ["Zn", "2a", 0, 0.4212, 0.4962], ["S", "2a", 0, 0.1066, 0.6062], ["S", "2a", 0, 0.4409, 0.1331]], "relaxed_in": "r²SCAN", "starting_structure": "a calculated one from the Alexandria database"}, "values": {"infrared_active_lines": 17, "strongest_line_cm-1": 236, "its_intensity_km_per_mol": 391, "total_intensity_km_per_mol": 1280, "highest_polar_longitudinal_frequency_cm-1": 327, "lines": [{"frequency_cm-1": 20, "symmetry": "A2", "relative_intensity": null, "raman_active": true, "kinetic_energy": "Hg 94%"}, {"frequency_cm-1": 36, "symmetry": "B1 (∥ a)", "relative_intensity": 2, "raman_active": true, "kinetic_energy": "Zn 48%, Hg 31%, S 21%"}, {"frequency_cm-1": 37, "symmetry": "A1 (∥ c)", "relative_intensity": 0, "raman_active": true, "kinetic_energy": "Hg 75%"}, {"frequency_cm-1": 53, "symmetry": "B2 (∥ b)", "relative_intensity": 0, "raman_active": true, "kinetic_energy": "Hg 82%"}, {"frequency_cm-1": 61, "symmetry": "A1 (∥ c)", "relative_intensity": 3, "raman_active": true, "kinetic_energy": "Zn 50%, Hg 33%, S 18%"}, {"frequency_cm-1": 75, "symmetry": "A2", "relative_intensity": null, "raman_active": true, "kinetic_energy": "Zn 80%, S 19%"}, {"frequency_cm-1": 126, "symmetry": "B2 (∥ b)", "relative_intensity": 3, "raman_active": true, "kinetic_energy": "Hg 46%, Zn 42%"}, {"frequency_cm-1": 143, "symmetry": "A1 (∥ c)", "relative_intensity": 0, "raman_active": true, "kinetic_energy": "Zn 66%, Hg 20%"}, {"frequency_cm-1": 172, "symmetry": "B2 (∥ b)", "relative_intensity": 0, "raman_active": true, "kinetic_energy": "Zn 90%"}, {"frequency_cm-1": 200, "symmetry": "B1 (∥ a)", "relative_intensity": 75, "raman_active": true, "kinetic_energy": "S 86%"}, {"frequency_cm-1": 208, "symmetry": "A1 (∥ c)", "relative_intensity": 88, "raman_active": true, "kinetic_energy": "S 81%"}, {"frequency_cm-1": 224, "symmetry": "A2", "relative_intensity": null, "raman_active": true, "kinetic_energy": "S 88%"}, {"frequency_cm-1": 236, "symmetry": "B2 (∥ b)", "relative_intensity": 100, "raman_active": true, "kinetic_energy": "S 71%, Zn 26%", "motion": "stretches Zn–S"}, {"frequency_cm-1": 244, "symmetry": "A1 (∥ c)", "relative_intensity": 3, "raman_active": true, "kinetic_energy": "S 88%"}, {"frequency_cm-1": 256, "symmetry": "B1 (∥ a)", "relative_intensity": 27, "raman_active": true, "kinetic_energy": "S 74%, Zn 26%", "motion": "stretches Zn–S"}, {"frequency_cm-1": 272, "symmetry": "A2", "relative_intensity": null, "raman_active": true, "kinetic_energy": "S 87%", "motion": "stretches Zn–S"}, {"frequency_cm-1": 272, "symmetry": "A1 (∥ c)", "relative_intensity": 16, "raman_active": true, "kinetic_energy": "S 81%, Zn 19%", "motion": "stretches Zn–S"}, {"frequency_cm-1": 277, "symmetry": "B2 (∥ b)", "relative_intensity": 0, "raman_active": true, "kinetic_energy": "S 97%"}, {"frequency_cm-1": 312, "symmetry": "B2 (∥ b)", "relative_intensity": 0, "raman_active": true, "kinetic_energy": "S 97%", "motion": "stretches Zn–S"}, {"frequency_cm-1": 315, "symmetry": "A1 (∥ c)", "relative_intensity": 2, "raman_active": true, "kinetic_energy": "S 88%", "motion": "stretches Zn–S"}, {"frequency_cm-1": 319, "symmetry": "B2 (∥ b)", "relative_intensity": 6, "raman_active": true, "kinetic_energy": "S 94%", "motion": "stretches Zn–S"}]}, "ground_state": {"method": "r²SCAN", "program": "dft", "energy_above_hull_meV_per_atom": 39, "magnetic_order": "none"}, "notes_on_the_results": {"notes": ["The second strongest line, at 208 cm⁻¹, is 88% as strong as the strongest, so a small error could make them change places.", "The Born charges, as means over directions and each element's atoms, are 2.57 for Hg, 2.08 for Zn and −2.32 for S.", "The remaining notes are on the crystal's structure and ground state.", "Another structure of this formula, one built by analogy in space group P-4m2, lies 5 meV per atom below the crystal.", "Without spin–orbit coupling, a narrow gap in r²SCAN of a compound of Sb, Te, Hg or Tl can be too wide as well as too narrow."]}, "run_times": {"this_property": ["r²SCAN DFPT Γ-point phonons, permittivity and Born charges with their ground state (8 atoms, 128 k-points, further k-points of its own for the field's response): 47 s on 16 vCPUs (Intel Xeon)."]}}